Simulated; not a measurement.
{"film": "amorphous HfAl₂O₅", "guest": "Zn", "charge": "+2", "method": "Plane-wave PAW DFT in our DFT code, at Γ, in fixed periodic cells with one added atom of the guest. Many starts were proposed by a learned potential, and r²SCAN found every structure here, with a cutoff of 330 eV, coarse grids and a held total spin. Energies are single points at those structures, with a free spin and the program's search for lower electronic states, in r²SCAN, r²SCAN+rVV10 and PBEsol at 570 eV, and in HSE06 and DD-PBE0 at 510 eV. (The cutoffs are smooth, and the program's warnings quote their upper ends, 10% higher.) Another method may prefer another site, spin or path than r²SCAN's. DD-PBE0 is PBE0 with 1/ε∞ of exact exchange, here 0.3. A full shell with a wide gap was tested for a magnetic state only in r²SCAN. There is no spin–orbit coupling, and no thermal or zero-point term. A cell's highest filled and lowest empty Kohn–Sham levels are given where they lie at the guest, shifted for its images, which can put them outside the gap.", "cells": "The film is modelled by 6 periodic cells, with no surface, which were chosen from 8 for a low energy and a wide gap. First the learned potential PET-MAD-S 1.6 quenched them from the melt at a median rate of about 70 K/ps, with springs to keep hot anions from pairing. r²SCAN, in an earlier build of our DFT code, then aged each by keeping whichever of over 100 local disturbances lowered it, and r²SCAN+rVV10 relaxed it to zero stress. This record uses 2 of them.", "check_against_measurements": "This film and charge haven't been checked. In the method's main check, which it missed, singly charged ions' barriers in SiO₂ and As₂Se₃ were about a quarter too low. Six looser comparisons were from 56% too low to 31% too high, and four disputed or doubtful measurements were missed by factors of 2 to 9.", "known_errors": "Cells' barriers scatter by a median 21% of their mean. A missed chain leaves a barrier too high, and a missed site too low. Searched twice as hard from another seed, 11 barriers under 2.8 eV moved by a mean of 7% (37% at worst). Higher ones are usually too high: 11 moved by a mean of 12% (39% at worst), mostly downwards. The RPA, at r²SCAN's structures, differed from 113 full shells' barriers by a mean of 4%, and VASP's r²SCAN from 14 barriers by 1%. In cells four times as large, 9 barriers at charge +1 moved by a mean of 1.4%, and 3 other saddles weren't found again. Real films have rarer and deeper traps, and other defects, than a few small cells do.", "film_alone": {"atoms_in_a_cell": {"Al": 28, "Hf": 14, "O": 70}, "density_g_per_cm3": 5.83, "r²SCAN_permittivity_at_Γ_as_a_median_of_three_cells": {"static": 13.56, "optical": 3.38}, "gap_at_Γ_eV": {"r²SCAN": 4.77, "r²SCAN+rVV10": 4.72, "PBEsol": 4.12, "HSE06": 5.89, "DD-PBE0": 7.15}}, "definitions": "A cell's barrier is the highest top on the lowest chain of hops found that takes the guest from its lowest site to a site at least 10 Å away, and counts from the lowest site. The search, in r²SCAN, pulled the guest from the low sites in many directions, ran elastic bands between some of them, converged the saddles that mattered, and relaxed to both sides of each. The other methods were run only at the first site and r²SCAN's one or two highest tops, so they can miss their own highest. It's that atom's own barrier, with no field and no other defect. The charge is the whole cell's, and the barrier has no correction for its images. The film's strain energy is that of its atoms as they stand, with the guest taken away, over the untouched film. Its lasting change compares the last site with the first, each emptied and relaxed. Two of the film's atoms count as bonded up to 0.33 Å over their covalent radii's sum, unless both are Si, Ge, B or P and they share two or more N, O or C neighbours. A bond is listed as broken or made only if their distance also changes by over 0.5 Å, and a metal's contacts with metals, Si or Ge aren't listed.", "this_charge's_mean_energy_over_the_stablest_at_mid-gap_eV": {"r²SCAN": 0.0, "HSE06": 0.0}, "mean_barrier_eV": {"r²SCAN": 2.26, "r²SCAN+rVV10": 2.29, "PBEsol": 2.12, "HSE06": 2.27, "DD-PBE0": 2.29}, "methods_spread_percent_of_r²SCAN's": 8, "methods_agree_on_the_cells'_order": true, "rates": {"about": "log₁₀ of the rate a second of such a move, from each method's mean barrier, with an assumed prefactor of 10¹³ a second, no field, and the film and the charge unchanged. An error of 0.2 eV is 1.5 powers of ten at 400 °C.", "100 °C": {"r²SCAN": -17.5, "r²SCAN+rVV10": -17.9, "PBEsol": -15.6, "HSE06": -17.7, "DD-PBE0": -17.9, "r²SCAN's_slowest_and_fastest_cells": [-20.1, -15.0]}, "400 °C": {"r²SCAN": -3.9, "r²SCAN+rVV10": -4.1, "PBEsol": -2.9, "HSE06": -4.0, "DD-PBE0": -4.1, "r²SCAN's_slowest_and_fastest_cells": [-5.3, -2.5]}}, "by_cell": {"cell 1": {"search": "8 paths that a learned potential proposed, 258 pulls and 13 bands met 139 sites and 49 converged saddles, in 12,370 force calls, of which the last 3,920 gained little or nothing.", "barrier_eV": {"r²SCAN": 2.07, "r²SCAN+rVV10": 2.1, "PBEsol": 1.95, "HSE06": 2.1, "DD-PBE0": 2.12}, "r²SCAN": {"lowest_site": {"film's_bonds_changed": {"broken": {"Al–O": 11, "Hf–O": 4}, "made": {"Al–O": 5, "Hf–O": 5}}, "neighbours_Å": "O 1.91, O 2.00, O 2.03, O 2.07, O 2.15", "guest's_Bader_charge_e": 1.34, "cell's_moment_μB": 0, "film's_strain_energy_eV": 0.9, "atoms_within_3.6_Å_of_the_guest_xyz": "O -0.90 -1.43 -0.88; O -0.37 -0.20 1.96; O 1.79 -0.91 -0.25; O 1.12 1.45 -0.97; O -1.27 1.70 0.39; Al 0.27 2.61 0.09; Al -2.04 0.67 1.83; Hf 0.83 -2.51 -0.98; O 1.06 2.17 1.70; Al 0.94 0.78 2.72; Hf 3.10 0.69 -0.76; O -3.20 -0.34 0.76; O 0.30 -3.28 0.94; Hf -2.73 -2.10 -0.50; O -2.51 1.53 -2.04; Al -2.20 2.72 -0.78"}, "highest_top": {"distance_from_the_lowest_site_Å": 9.8, "film's_bonds_changed_since_then": {"broken": {"Hf–O": 1}, "made": {"Al–O": 1}}, "neighbours_Å": "O 1.94, O 1.99, O 2.08, O 2.12, O 2.32, Al 2.47, Hf 2.66", "guest's_Bader_charge_e": 1.32, "cell's_moment_μB": 0, "film's_strain_energy_eV": 1.92, "atoms_within_3.6_Å_of_the_guest_xyz": "O 1.21 1.45 0.45; O -0.75 -1.77 -0.54; O -1.46 1.30 -0.72; O 0.56 -0.97 1.80; O 0.68 0.26 -2.20; Al 0.86 -2.24 0.58; O -0.76 1.45 1.86; O 1.98 -1.47 -0.57; Al -0.33 2.52 0.24; Al 0.81 0.79 2.35; Hf -1.09 -0.52 -2.37; O -2.98 -0.13 1.02; Al -3.15 0.68 -0.51; Al -2.45 1.14 2.14; Hf 2.54 -0.40 -2.33"}, "hops": [{"top_eV": 0.94, "neighbours_at_the_top_Å": "O 1.83, O 1.98, O 2.02, O 2.23, O 2.37", "next_site_eV": 0.36, "neighbours_there_Å": "O 1.85, O 2.00, O 2.01, O 2.03", "guest_moves_Å": 1.3, "film's_largest_move_Å": 1.6, "lesser_sites_passed": 1}, {"top_eV": 1.8, "neighbours_at_the_top_Å": "O 1.87, O 2.00, O 2.04, O 2.08", "next_site_eV": 0.93, "neighbours_there_Å": "O 1.84, O 1.95, O 2.07, O 2.13", "guest_moves_Å": 3.8, "film's_largest_move_Å": 1.8}, {"top_eV": 1.17, "neighbours_at_the_top_Å": "O 1.88, O 2.00, O 2.13, O 2.39", "next_site_eV": 0.28, "neighbours_there_Å": "O 1.99, O 2.06, O 2.07, O 2.26", "guest_moves_Å": 3.2, "film's_largest_move_Å": 1.9, "lesser_sites_passed": 4}, {"top_eV": 0.78, "neighbours_at_the_top_Å": "O 1.89, O 1.95, O 2.13", "next_site_eV": 0.4, "neighbours_there_Å": "O 1.93, O 1.99, O 2.05, O 2.09", "guest_moves_Å": 1.7, "film's_largest_move_Å": 0.7, "lesser_sites_passed": 3}, {"top_eV": 2.07, "neighbours_at_the_top_Å": "O 1.94, O 1.99, O 2.08, O 2.12, O 2.32, Al 2.47, Hf 2.66", "next_site_eV": 0.0, "neighbours_there_Å": "O 1.91, O 2.00, O 2.03, O 2.07, O 2.15", "guest_moves_Å": 5.3, "film's_largest_move_Å": 0.5}], "film's_bonds_changed_at_the_end": "none", "lasting_change_in_the_film_eV": 0.0}}, "cell 2": {"search": "244 pulls and 22 bands met 55 sites and 15 converged saddles, in 6,281 force calls, of which the last 3,930 gained little or nothing.", "barrier_eV": {"r²SCAN": 2.45, "r²SCAN+rVV10": 2.47, "PBEsol": 2.29, "HSE06": 2.44, "DD-PBE0": 2.46}, "r²SCAN": {"lowest_site": {"film's_bonds_changed": "none", "neighbours_Å": "O 1.88, O 1.97, O 1.99, O 2.19", "guest's_Bader_charge_e": 1.31, "cell's_moment_μB": 0, "film's_strain_energy_eV": 2.02, "atoms_within_3.6_Å_of_the_guest_xyz": "O 0.53 0.97 1.52; O 1.15 -1.05 -1.22; O -0.90 1.17 -1.33; O -1.79 -1.21 -0.39; Hf -0.32 -2.46 -1.38; O 0.37 -2.87 0.57; Al -2.39 -0.04 -1.78; O 0.30 -0.98 2.85; O -2.33 1.33 1.58; O 2.70 -1.03 1.55; Hf -2.09 2.53 -0.07; O -0.27 3.29 0.32; Hf 1.61 2.67 1.14; Al 1.84 0.04 2.80; O -1.26 -1.17 -2.90; Hf -1.06 0.68 3.13; O 2.05 2.55 -0.81; Hf 0.77 2.05 -2.59; Al 1.96 -2.63 1.47"}, "highest_top": {"distance_from_the_lowest_site_Å": 2.8, "film's_bonds_changed_since_then": {"broken": {"Al–O": 1}}, "neighbours_Å": "O 1.90, O 1.91, O 2.00, Al 2.45", "guest's_Bader_charge_e": 1.25, "cell's_moment_μB": 0, "film's_strain_energy_eV": 2.79, "atoms_within_3.6_Å_of_the_guest_xyz": "O -0.94 0.95 1.35; O -0.07 0.34 -1.87; O -0.43 -1.91 -0.41; Al 1.23 -2.06 0.47; O 0.42 -1.47 1.97; O 2.04 0.59 1.32; Al -1.86 1.86 -0.05; O -2.55 0.31 -0.79; O 2.23 -1.34 -0.91; Al -1.69 -0.65 -2.12; Hf 0.82 2.41 1.64; O -0.54 3.05 0.16; Hf -1.18 -0.51 2.94; Al 1.82 -0.56 2.65; Hf 1.59 -0.71 -2.83; O 2.40 2.64 0.22"}, "hops": [{"top_eV": 2.45, "neighbours_at_the_top_Å": "O 1.90, O 1.91, O 2.00, Al 2.45", "next_site_eV": 1.84, "neighbours_there_Å": "O 1.92, O 1.98, O 2.04, O 2.07, O 2.39", "guest_moves_Å": 5.0, "film's_largest_move_Å": 0.4, "lesser_sites_passed": 1}, {"top_eV": 2.1, "neighbours_at_the_top_Å": "O 1.90, O 1.94, O 2.01, O 2.03", "next_site_eV": 1.21, "neighbours_there_Å": "O 1.88, O 1.93, O 2.01, O 2.13", "guest_moves_Å": 2.8, "film's_largest_move_Å": 0.8, "lesser_sites_passed": 1}, {"top_eV": 2.39, "neighbours_at_the_top_Å": "O 1.81, O 1.82, O 2.22, Al 2.50", "next_site_eV": 1.07, "neighbours_there_Å": "O 1.89, O 1.97, O 1.97, O 2.07", "guest_moves_Å": 3.5, "film's_largest_move_Å": 1.4, "lesser_sites_passed": 2}, {"top_eV": 1.56, "neighbours_at_the_top_Å": "O 1.84, O 1.92, O 1.97, O 2.41", "next_site_eV": 1.54, "neighbours_there_Å": "O 1.85, O 1.94, O 2.03, O 2.11", "guest_moves_Å": 1.2, "film's_largest_move_Å": 0.5, "lesser_sites_passed": 1}], "film's_bonds_changed_at_the_end": {"broken": {"Al–O": 2, "Hf–O": 7}, "made": {"Al–O": 1, "Hf–O": 3}}, "lasting_change_in_the_film_eV": 0.56}}}, "doubts": ["Some of these results are doubtful; see the notes after them."], "notes_on_the_results": {"doubts": ["In cell 2 the guest leaves the film damaged, so a lower way probably exists, which may be a collective one."]}, "run_times": ["further relaxations at one charge, in r²SCAN at the searches' cutoff, in our DFT code, 2 runs (113 atoms): 71 to 72 s each on one H100.", "a stretch of the search for hops, in r²SCAN at the searches' cutoff, in our DFT code, 3 runs (113 atoms): 343 to 856 s each on one H100.", "searches for saddles and their ends with a learned potential, and not DFT, 2 runs (113 atoms): 542 to 551 s each on one shared H100.", "saddles from proposed paths, in r²SCAN at the searches' cutoff, in our DFT code (113 atoms): 151 s on one H100.", "bands that could complete a lower chain, in r²SCAN at the searches' cutoff, in our DFT code (113 atoms): 53 s on one H100.", "single points in r²SCAN, with the search for lower states, in our DFT code, 8 runs (112 to 113 atoms): 102 to 474 s each on 8 vCPUs (AMD EPYC 9755).", "single points in r²SCAN, then r²SCAN+rVV10, then PBEsol, with the search for lower states, in our DFT code, 5 runs (113 atoms): 134 to 154 s each on 8 vCPUs (AMD EPYC 9755).", "single points in HSE06, then DD-PBE0, with the search for lower states, in our DFT code, 5 runs (113 atoms): 17 to 21 s each on one H100.", "relaxations of the film with the guest taken out, in r²SCAN at the searches' cutoff, in our DFT code, 2 runs (112 atoms): 212 to 778 s each on 4 vCPUs (AMD EPYC 9755)."]}